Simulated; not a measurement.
{"formula": "In2Ga3P3S3", "space_group": "Pmm2", "property": "piezoelectric response", "method": {"name": "r²SCAN, from the Berry phases and stresses of strained cells, the Born charges and the vibrations at Γ, at 0 K", "program": "dft", "known_error": "In our tests of r²SCAN on three crystals like wurtzite, d₃₃ was 2 to 20% from the measured one, and a soft crystal's coefficients, or those whose electrons' and atoms' parts largely cancel, can be much further off."}, "notes": ["The coefficients are the independent ones of one domain, in Voigt's notation, with x along a and y in the plane of a and b. e is for a held strain, and d for a free crystal. Both change sign in the inverted crystal.", "The remaining notes are on the crystal's structure and ground state.", "The gap in r²SCAN is typically 20 to 30% too narrow, by our tests."], "caution": "Some of these results are doubtful; see the notes after them.", "values": {"largest_longitudinal_e_C_per_m2": null, "largest_longitudinal_d_pC_per_N": null, "largest_shear_d_pC_per_N": null, "size_of_hydrostatic_d_pC_per_N": null, "largest_longitudinal_g_mV_m_per_N": null, "largest_thickness_coupling_k2_percent": null, "largest_shear_thickness_coupling_k2_percent": null, "largest_clamped_film_e31f_C_per_m2": null, "largest_harvesting_figure_GPa": null, "e_C_per_m2": null, "d_pC_per_N": null}, "structure": {"cell": {"a": 3.898, "b": 11.933, "c": 5.485}, "sites": [["In", "2g", 0, 0.3367, 0], ["Ga", "1a", 0, 0, 0.0151], ["Ga", "2h", 0.5, 0.1587, 0.5104], ["P", "1c", 0.5, 0, 0.7684], ["P", "2g", 0, 0.1603, 0.2655], ["S", "1b", 0, 0.5, 0.2535], ["S", "2h", 0.5, 0.3288, 0.7096]], "relaxed_in": "r²SCAN", "starting_structure": "a calculated one, made by putting other elements into a structure from the Materials Project or the Crystallography Open Database and relaxing it with the learned potential PET-OMat"}, "ground_state": {"method": "r²SCAN", "program": "dft", "energy_above_hull_meV_per_atom": 32, "magnetic_order": "none"}, "notes_on_the_results": {"notes": ["The numbers that follow are only as calculated, and are too unsure to count as results. A small error in the forces would change the coefficients e by more than a quarter, mostly through the vibration at 33 cm⁻¹. That vibration's kinetic energy is 93% S.", "Piezoelectric stress coefficients, with x along a and y in the plane of a and b: e₁₅ = 0.29, e₂₄ = 0.27, e₃₁ = 0.05, e₃₂ = 0.15 and e₃₃ = 0.01 C/m². Strain coefficients, for a free crystal, as calculated but too unsure to count: d₁₅ = 6.5, d₂₄ = 8.9, d₃₁ = 0.5, d₃₂ = 1.8 and d₃₃ = −0.8 pC/N.", "Elastic constants, with the atoms free and no field: C₁₁ = 121, C₁₂ = 13.6, C₁₃ = 36.7, C₂₂ = 94.3, C₂₃ = 33.6, C₃₃ = 78.7, C₄₄ = 30.2, C₅₅ = 44.3 and C₆₆ = 10.6 GPa.", "The longitudinal e is largest in size along (x, y, z) = (0.00, 0.81, 0.58), at +0.27 C/m². Of that, −0.66 comes from the electrons with the atoms held, and +0.93 from the atoms' shifts.", "A plate's most nearly longitudinal thickness vibration has a coupling k² of up to 0.9%, with the plate's normal along (x, y, z) = (0.00, 0.80, 0.60). Along it, the static permittivity with the cell held is 10.0, and the stiffness against stretching is 92 GPa. A shear thickness vibration's k² is up to 2.6%, with the normal along b. Its motion is along (x, y, z) = (0.00, 0.00, 1.00), with an e of 0.27 C/m² in size and a stiffness at zero field of 30.2 GPa. The static permittivity along that normal is 10.1.", "In a film that its substrate holds in the plane, the transverse coefficient e₃₁,f, which is the charge on its faces for a stretch in the plane, is up to 0.25 C/m² in size, with the film's normal along (x, y, z) = (0.00, 0.83, 0.56). With that normal, e₃₁,f is −0.25 C/m² for a stretch along (x, y, z) = (0.00, −0.56, 0.83), against −0.05 for one across that. Of the −0.25, +0.58 comes from the electrons with the atoms held, and −0.83 from the atoms' shifts. The harvesting figure e₃₁,f²/ε is up to 0.72 GPa, with the normal along (x, y, z) = (0.00, 0.82, 0.57), where the film's relative permittivity is 10.1.", "The strain coefficients d are too unsure to count one by one, since together they would change by more than a quarter with C₁₁, C₂₂, … C₆₆ each 1 GPa stiffer and the vibrations stiffer by their likely error. Most of that change comes from the vibrations, the lowest of which is at 33 cm⁻¹. The largest longitudinal d is less sensitive, and is 4.0 pC/N in size, with the field along (x, y, z) = (0.00, 0.83, 0.56). A plate's largest voltage coefficient g is less sensitive, and is 43.9 mV m/N in size, with the field along (x, y, z) = (0.00, 0.83, 0.56). The largest shear coefficient is less sensitive, and is 8.9 pC/N in size, with the field along b. The hydrostatic coefficient, which is the polarisation that an equal pressure on all sides gives, is less sensitive, and is 1.5 pC/N in size. For a field along the polar axis, in whichever sense gives the larger result, the least of the three principal strain coefficients is −0.8 pC/N. That is no further from zero than its error of 0.8 pC/N, so its sign isn't settled."]}, "run_times": {"this_property": ["r²SCAN DFPT Γ-point phonons, permittivity and Born charges with their ground state (11 atoms, 64 k-points, 216-point k-mesh for the density and further k-points of its own for the field's response): 1.7 min on 16 vCPUs (Intel Xeon).", "r²SCAN DFPT Γ-point phonons with their ground state (11 atoms, 240 k-points): 2.2 min on 16 vCPUs (Intel Xeon).", "r²SCAN single point with Berry-phase polarisation, 7 runs (11 atoms, 162 k-points): 22 to 58 s each on 4 vCPUs (Intel Xeon), summing to 4.0 min.", "Together these used 78 vCPU-minutes."]}}